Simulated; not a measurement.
{"formula": "Sr2RhIrIn4", "space_group": "Amm2", "property": "plasma frequency and Fermi velocity", "method": {"name": "r²SCAN", "program": "The DFT code and BoltzTraP2 26.3.1", "known_error": "In our tests on 28 metals, its plasma frequencies missed the measured ones by 13% in the median and were mostly too high, most of all in the magnets Fe and FeSn, at 1.7 and 2.6 times the measured."}, "notes": ["BoltzTraP2 interpolated the bands from 1212 irreducible k-points. The sums over the Fermi surface are at 300 K, without spin–orbit coupling. The plasma frequency is Drude's, unscreened. All electrons are taken to have one mean free path λ, which isn't calculated. Correlations that make electrons heavier are left out."], "values": {"plasma_frequency_eV": 4.2, "rms_fermi_velocity_1e5_m_per_s": 5.94, "resistivity_times_mean_free_path_1e-16_ohm_m2": 17.4, "lowest_plasma_frequency_eV": 3.05, "highest_plasma_frequency_eV": 4.79, "resistivity_times_mean_free_path_along_best_axis_1e-16_ohm_m2": 13.1, "resistivity_times_mean_free_path_along_worst_axis_1e-16_ohm_m2": 30.5}, "structure": {"cell": {"a": 7.967, "b": 4.414, "c": 11.004}, "sites": [["Sr", "2a", 0, 0, 0], ["Sr", "2b", 0.5, 0, 0.118], ["Rh", "2a", 0, 0, 0.2748], ["Ir", "2b", 0.5, 0, 0.8406], ["In", "4c", 0.1953, 0, 0.7155], ["In", "4c", 0.3035, 0, 0.4002]], "relaxed_in": "r²SCAN", "starting_structure": "a calculated one from the Open Quantum Materials Database"}, "ground_state": {"method": "r²SCAN", "program": "dft", "energy_above_hull_meV_per_atom": 1, "magnetic_order": "none"}, "notes_on_the_results": {"notes": ["The plasma frequency is 4.79 eV along b, 4.54 along a and 3.05 along c, with a root mean square of 4.20. On their own k-mesh, these sums have 0.46 states per eV and atom at the Fermi level.", "The resistivity times λ is 13.1 × 10⁻¹⁶ Ω m² along b, 15.8 along a and 30.5 along c, with a harmonic mean of 17.4."]}, "run_times": {"this_property": ["r²SCAN single point with band energies (8 atoms, 240 k-points, bands at 88 k-points): 33 s on 4 vCPUs (AMD EPYC).", "r²SCAN single point with band energies, 6 runs (8 atoms, 240 k-points): from 18 s (bands at 201 k-points) to 44 s (bands at 1,212 k-points) on 16 vCPUs (AMD EPYC), summing to 2.8 min.", "BoltzTraP2, band interpolation and Boltzmann transport, 4 runs (8 atoms, 6 bands): from 4 s (88 irreducible k-points) to 12 s (1,212 irreducible k-points) on 4 vCPUs (AMD EPYC), summing to 28 s.", "Together these used 48 vCPU-minutes."]}}